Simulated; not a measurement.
{"formula": "GeSi", "space_group": "F-43m", "property": "a dopant's or impurity's charge states, levels and formation energy", "of": {"defect": "In on Ge's site"}, "series": ["Guests on Ge's site in GeSi (F-43m)", "In on Ge's site in different crystals"], "results": {"r²SCAN": {"method": {"name": "r²SCAN supercell at one k-point, searched from several starting structures in PBEsol, corrected for its size, and set against HSE06's band edges, with the energies of the states that are stable or nearly so from a larger supercell of 128 atoms at four k-points", "program": "VASP 6.6.1 for the supercells and the alignment of the band edges, and our DFT code for the host's permittivities, gap in HSE06 and competing phases, with our own scripts for the search, the relaxations and the size correction", "known_error": "As it's run here, 23 levels of single acceptors were 0.20 eV from measured ones on average, or 48% of their mean depth, and mostly too deep. It gave no value for 1 more, which may be the harder ones. The tests of the method as it's run here weren't blind: the calculation, and our rules for which values count, were refined after results on those cases had been seen, though nothing was fitted to them. With earlier builds and no larger supercell, a blind test missed our pass mark on 15 acceptors, whose depths were 0.20 eV from measured ones on average (75% of the mean depth), and mostly too large. Formation energies were checked only for 8 interstitial 3d metals in Si, and were 0.43 eV (16%) from measured ones on average, and mostly too low.", "formation_energies": "They are VASP's, all raised by 0.01 eV, which is our DFT code's difference from it on single points at a charge of −1, each with its own elements. That is because VASP's PAW files here are lighter."}, "values": {"host_band_gap_in_HSE06_eV": 1.09, "stable_charges": [0, -1], "transition_levels": [{"charges": "0/-1", "above_valence_band_eV": 0.14, "below_conduction_band_eV": 0.95}], "formation_energy_with_fermi_level_at_valence_band_top_eV": {"0": 1.49, "-1": 1.62}, "formation_energy_with_fermi_level_in_mid_gap_eV": 1.08, "growth_for_these_energies": {"favours_the_defect": "most", "chemical_potentials_from_elements_at_0_K_eV": {"In": 0.0, "Ge": 0.0}, "in_equilibrium_with": ["the phases into which the crystal would decompose, in its place", "elemental Ge", "elemental In"]}, "unpaired_electrons": {"0": 1, "-1": 0}}, "bader_charges": {"method": "Bader's partition of r²SCAN's density in our DFT code, on VASP's structures and spins, in units of e. They are usually much smaller than formal charges.", "by_the_cell's_charge": {"0": {"guest": 0.27, "atom_that_it_replaces": -0.34, "nearest_neighbours": [{"element": "Si", "count": 4, "mean_charge": 0.23, "in_the_perfect_crystal": 0.34}]}, "−1": {"guest": 0.25, "atom_that_it_replaces": -0.34, "nearest_neighbours": [{"element": "Si", "count": 4, "mean_charge": 0.24, "in_the_perfect_crystal": 0.34}]}}}, "second_code": {"method": "Our DFT code repeated the stable states in r²SCAN as single points on VASP's structures and spins, with its own PAW files and its own energies of the elements. It then searched each for a lower electronic state, with the spin free and the atoms held. The structures, the band edges, any change in a larger supercell and any hydrogen-like estimate are taken from the first calculation, so those aren't checked.", "levels_above_valence_band": {"(0/−1)": {"VASP_eV": 0.14, "dft_eV": 0.14, "difference_as_percent_of_the_gap": -0.1}}, "formation_energy_from_the_elements_in_mid_gap": {"VASP_eV": 1.07, "dft_eV": 1.08, "difference_as_percent": 0.9}, "search_by_charge": {"0": "It found no state more than 0.05 eV lower.", "−1": "It found no state more than 0.05 eV lower."}}}, "HSE06": {"method": {"name": "HSE06 supercell at one k-point, with the atoms relaxed from where r²SCAN left them after a search in PBEsol, and corrected for its size, with r²SCAN's changes of energy in a larger supercell of 128 atoms at four k-points", "program": "Our DFT code, after the semilocal runs in VASP 6.6.1, with our own scripts for the search, the relaxations and the size correction", "known_error": "As it's run here, 22 levels of single acceptors were 0.12 eV from measured ones on average, or 29% of their mean depth. It gave no value for 2 more, which may be the harder ones. The tests of the method as it's run here weren't blind: the calculation, and our rules for which values count, were refined after results on those cases had been seen, though nothing was fitted to them."}, "values": {"host_band_gap_eV": 1.09, "stable_charges": [0, -1], "further_charges_may_be_stable": true, "transition_levels": [{"charges": "0/-1", "above_valence_band_eV": 0.19, "below_conduction_band_eV": 0.9, "doubt": "Its hole may be widely spread, which in so small a cell makes it too deep"}]}}, "DD-RSH-CAM": {"method": {"name": "DD-RSH-CAM supercell at one k-point, with the atoms relaxed from where r²SCAN left them after a search in PBEsol, and corrected for its size, with r²SCAN's changes of energy in a larger supercell of 128 atoms at four k-points", "program": "Our DFT code, after the semilocal runs in VASP 6.6.1, with our own scripts for the search, the relaxations and the size correction", "known_error": "As it's run here, 20 levels of single acceptors were 0.53 eV from measured ones on average, or 122% of their mean depth, and mostly too deep. We count that as a miss. It gave no value for 4 more, which may be the harder ones. The tests of the method as it's run here weren't blind: the calculation, and our rules for which values count, were refined after results on those cases had been seen, though nothing was fitted to them."}, "values": {"host_band_gap_eV": 1.01, "stable_charges": [0, -1], "further_charges_may_be_stable": true, "transition_levels": [{"charges": "0/-1", "above_valence_band_eV": 0.24, "below_conduction_band_eV": 0.77, "doubt": "Its hole may be widely spread, which in so small a cell makes it too deep"}]}}}, "formation_energy_from_the_elements_in_mid_gap": {"about": "The guest comes from its element at 0 K, and any atom that it replaces returns to its own, so no compound limits their chemical potentials. The Fermi level is in the middle of HSE06's gap, and each method has its own lowest charge there. The elements have r²SCAN's structures and magnetic orders in each method, but for weak moments and moves worth under 0.05 eV, and any change that r²SCAN found in a larger supercell is added in each. Unless it's noted otherwise, the r²SCAN and rev-vdW-DF2 values are VASP's, shifted by our DFT code's difference from it on single points in r²SCAN. The HSE06 value comes from the same code and supercells as its levels, with no dispersion forces. The rev-vdW-DF2 value comes from single points in VASP on r²SCAN's structures and spins, at each charge within 0.5 eV of the lowest in r²SCAN. HSE06's and rev-vdW-DF2's formation energies haven't been checked against measurements.", "r²SCAN": {"program": "VASP, shifted towards our DFT code", "charge": -1, "energy_eV": 1.08}, "HSE06": {"program": "our DFT code", "charge": -1, "energy_eV": 1.16, "by_charge_with_fermi_level_at_valence_band_top_eV": {"0": 1.52, "−1": 1.71}}, "rev-vdW-DF2": {"program": "VASP, shifted towards our DFT code", "charge": -1, "energy_eV": 1.23}, "agreement": {"on_the_sign": "they agree", "spread_eV": 0.15, "spread_as_percent_of_the_mean_size": 13}}, "explaining_quantities": {"about": "These are for the first supercell, and the charges that came out stable, except those whose energy is only an estimate. Each functional relaxes from the last one's structure, and stops once it's predicted to gain under 8 meV more (16 in r²SCAN, after its first step), so distances may be a few hundredths of an Å off its own minimum, or still the last one's. One k-point can split bonds that should be equal, by as much as 6% for a soft centre in a narrow gap, and so a splitting of that size doesn't show a real distortion. A guest's move off its site may be false too. Orbitals are Kohn–Sham ones at the supercell's one k-point, which misses the band edges, and count from that functional's own valence-band top with no correction for the cell's charge, so they aren't transition levels. The nearest atoms needn't all be bonded.", "host_band_edges_on_r²SCAN's_structure_with_the_mean_potentials_aligned": {"r²SCAN": {"valence_band_top_eV": 0.0, "conduction_band_bottom_eV": 0.78}, "HSE06": {"valence_band_top_eV": -0.21, "conduction_band_bottom_eV": 0.89}}, "host_static_permittivity_in_r²SCAN_principal_values": [13.0, 13.0, 13.0], "r²SCAN": {"moments_and_shares": "within VASP's atomic spheres", "nearest_atoms_of_the_replaced_atom_Å": {"Si": [2.4, 2.4, 2.41, 2.4]}, "by_charge": {"0": {"no_atom_moved_in_this_functional": true, "nearest_atoms_Å": {"Si": [2.54, 2.54]}, "guest_off_its_site_Å": 0.02, "largest_move_of_a_host_atom_Å": 0.15, "the_cell's_moment_μB": 1, "moment_on_the_guest_μB": 0.06, "highest_filled_orbital": {"eV": 0.01, "percent_on_the_guest": 8}, "lowest_empty_orbital": {"eV": 0.18, "percent_on_the_guest": 11}}, "-1": {"no_atom_moved_in_this_functional": true, "guest_off_its_site_Å": 0.01, "largest_move_of_a_host_atom_Å": 0.1, "the_cell's_moment_μB": 0, "highest_filled_orbital": {"eV": 0.06, "percent_on_the_guest": 10}, "lowest_empty_orbital": {"eV": 1.23, "percent_on_the_guest": 1}}}}, "HSE06": {"moments_and_shares": "Hirshfeld's and Voronoi's, in our DFT code", "nearest_atoms_of_the_replaced_atom_Å": {"Si": [2.4, 2.4, 2.41, 2.4]}, "by_charge": {"+1": {"is_settled": false, "nearest_atoms_Å": {"Si": [2.48, 2.48, 2.58, 2.59]}, "guest_off_its_site_Å": 0.05, "largest_move_of_a_host_atom_Å": 0.17, "the_cell's_moment_μB": 0, "highest_filled_orbital": {"eV": -0.55, "percent_on_the_guest": 13}, "lowest_empty_orbital": {"eV": 0.32, "percent_on_the_guest": 8}}, "0": {"nearest_atoms_Å": {"Si": [2.49, 2.49, 2.54, 2.55]}, "guest_off_its_site_Å": 0.03, "largest_move_of_a_host_atom_Å": 0.14, "the_cell's_moment_μB": 1, "moment_on_the_guest_μB": 0.11, "highest_filled_orbital": {"eV": -0.07, "percent_on_the_guest": 5}, "lowest_empty_orbital": {"eV": 0.37, "percent_on_the_guest": 9}}, "-1": {"nearest_atoms_Å": {"Si": [2.48, 2.48, 2.49, 2.49]}, "guest_off_its_site_Å": 0.0, "largest_move_of_a_host_atom_Å": 0.09, "the_cell's_moment_μB": 0, "highest_filled_orbital": {"eV": -0.04, "percent_on_the_guest": 7}, "lowest_empty_orbital": {"eV": 1.57, "percent_on_the_guest": 1}}}}, "DD-RSH-CAM": {"moments_and_shares": "Hirshfeld's and Voronoi's, in our DFT code", "nearest_atoms_of_the_replaced_atom_Å": {"Si": [2.4, 2.4, 2.41, 2.4]}, "by_charge": {"+1": {"is_settled": false, "no_atom_moved_in_this_functional": true, "nearest_atoms_Å": {"Si": [2.49, 2.49, 2.57, 2.58]}, "guest_off_its_site_Å": 0.04, "largest_move_of_a_host_atom_Å": 0.17, "the_cell's_moment_μB": 0, "highest_filled_orbital": {"eV": -0.52, "percent_on_the_guest": 13}, "lowest_empty_orbital": {"eV": 0.38, "percent_on_the_guest": 7}}, "0": {"no_atom_moved_in_this_functional": true, "nearest_atoms_Å": {"Si": [2.54, 2.54]}, "guest_off_its_site_Å": 0.02, "largest_move_of_a_host_atom_Å": 0.15, "the_cell's_moment_μB": 1, "moment_on_the_guest_μB": 0.1, "highest_filled_orbital": {"eV": -0.04, "percent_on_the_guest": 5}, "lowest_empty_orbital": {"eV": 0.42, "percent_on_the_guest": 8}}, "-1": {"no_atom_moved_in_this_functional": true, "guest_off_its_site_Å": 0.01, "largest_move_of_a_host_atom_Å": 0.1, "the_cell's_moment_μB": 0, "highest_filled_orbital": {"eV": 0.0, "percent_on_the_guest": 7}, "lowest_empty_orbital": {"eV": 1.47, "percent_on_the_guest": 1}}}}}, "structure": {"host": {"relaxed_in": "r²SCAN", "relaxed_by": "our DFT code", "cell": {"a": 5.547}, "sites": [["Ge", "4a", 0, 0, 0], ["Si", "4c", 0.25, 0.25, 0.25]], "starting_structure": "a calculated one from the Materials Project"}, "defect_in_r²SCAN": {"supercell_vectors_Å": [[-8.32, 0.0, 8.32], [0.0, 8.32, 8.32], [-8.32, 8.32, 0.0]], "the_16_nearest_atoms_from_the_guest_by_charge_Å": {"0": [["Si", 1.44, 1.43, 1.46], ["Si", -1.46, 1.43, -1.44], ["Si", 1.45, -1.5, -1.45], ["Si", -1.46, -1.49, 1.45], ["Ge", 2.77, -0.01, -2.78], ["Ge", -0.03, 2.78, -2.78], ["Ge", 2.78, 2.78, 0.02], ["Ge", -2.79, 2.77, -0.01], ["Ge", 0.0, 2.78, 2.79], ["Ge", -2.78, 0.0, 2.78], ["Ge", 2.77, 0.0, 2.79], ["Ge", -2.79, 0.0, -2.78], ["Ge", 2.78, -2.8, 0.01], ["Ge", -0.01, -2.8, -2.79], ["Ge", -0.01, -2.8, 2.8], ["Ge", -2.8, -2.8, 0.01]], "-1": [["Si", -1.45, -1.44, 1.45], ["Si", 1.45, -1.44, -1.45], ["Si", -1.44, 1.45, -1.45], ["Si", 1.45, 1.45, 1.44], ["Ge", 2.78, 0.01, 2.77], ["Ge", -2.78, 0.01, -2.78], ["Ge", -2.78, 2.78, -0.02], ["Ge", -0.01, -2.79, 2.78], ["Ge", 0.02, 2.78, 2.78], ["Ge", -2.78, -2.79, 0.01], ["Ge", -0.01, 2.78, -2.79], ["Ge", 2.78, -2.79, -0.02], ["Ge", 2.79, 2.78, 0.01], ["Ge", 0.02, -2.79, -2.79], ["Ge", -2.79, -0.02, 2.79], ["Ge", 2.79, -0.02, -2.79]]}}}, "notes": {"on all the methods": ["Charges from +1 to −1 were calculated, in a supercell of 54 atoms whose images lie 11.8 Å apart. There, at one mean-value k-point, away from Γ, VASP relaxed 21 defect structures with PBEsol, and then, with r²SCAN, the best at each charge that the defect held. A relaxation stops, often at its first step in the second functional, once it is predicted to gain under 4 meV more in the first or 8 meV in the second (16 after its first step), and that gain is counted. One that runs out of steps may have up to 50 meV left. The size correction (after Kumagai and Oba) uses a static permittivity of 13.0. Of the structures in PBEsol, 12 began from random distortions, at charges of +1, 0 and −1. Where PBEsol left other forms near the best there, the lowest few were relaxed in r²SCAN too. That stage found no clearly lower state that is counted.", "Only the nearest neighbours are listed, so longer bonds may be left out.", "Every value leaves out spin–orbit coupling, which in r²SCAN narrows the host's gap by 0.06 eV (7%).", "The host was relaxed with its symmetry kept. On a coarser k-mesh that both codes took, VASP's gap with the supercell's PAW files differs from our DFT code's in HSE06 by +0.009 eV (+0.9%), and in DD-RSH-CAM by +0.058 eV (+5.8%). The conduction-band bottom is set by our DFT code's gap, so depths below it from VASP's cells would change by as much against VASP's own.", "DD-RSH-CAM's share of exact exchange comes from the electronic permittivity in r²SCAN, and wasn't made self-consistent. Fitted to the screening in the random-phase approximation on r²SCAN's bands, its inverse range is 1.22 Å⁻¹.", "The search can still miss a lower structure. In 91 settled defects of a random sample, twelve further random starting structures at each charge that they held lowered the least energy at some Fermi level by over 0.1 eV in 11, in r²SCAN's first supercell. The median of those falls was 0.4 eV (17% of the gap), and the largest 1.9 eV. Counting unstable charges too, 27 of 424 states fell by over 0.1 eV. This record's values include no such further random structures.", "To scale any error here, 0.1 eV is 9.1% of this crystal's gap in HSE06. The tests and other runs of ours that the methods' notes cite mostly used earlier builds of the programs."], "on r²SCAN": ["Aligned by the mean electrostatic potential, HSE06's valence-band top lies 0.21 eV below r²SCAN's, and its conduction-band bottom 0.11 eV above r²SCAN's, whose gap is 0.78 eV with the supercell's settings. Unless it is said below, a deep level stays put while those edges move, so its depth changes by that edge's shift.", "With r²SCAN, VASP also relaxed the states that are stable or nearly so in a larger supercell, of 128 atoms whose images lie 15.7 Å apart, and corrected them likewise. That changed their energies by +0.01 eV at +1, −0.01 eV at 0 and −0.08 eV at −1. In that cell they and the perfect crystal were last relaxed with four k-points in place of one, which by itself changed their energies by up to 0.01 eV, except that a state with a trapped or a widely spread carrier kept one, and takes that change from a state without it. The results include those changes, while the structures are the first cell's. Any other charge takes the change of the nearest one that was repeated. Counting from the valence-band top, the first cell alone gave (0/−1) at 0.21 eV.", "At a charge of 0 the hole has a wide orbital made of the band's own states, so that hole's energy is counted from the valence-band top, and moves with it from r²SCAN to HSE06.", "At a charge of −1, it has 4 Si at 2.50 Å, where Ge had 4 Si at 2.40 Å. At a charge of 0, with one unpaired electron and 44% of the atoms' spin on one In, three Si and two Ge, it has 4 Si at 2.50 to 2.54 Å, where Ge had 4 Si at 2.40 Å.", "These energies put the crystal 14 meV per atom above its competing phases of other formulas, which is within the functional's error, so it is taken as level with them, which narrows the chemical potentials' range or fixes them.", "With the Fermi level at the valence-band top, the formation energy is 1.51 eV at a charge of +1. By these runs that charge is never stable, and in a larger cell the defect may not keep it.", "The chemical potentials rest on energies at 0 K in r²SCAN, by our DFT code, of the elements, the host and any competing phases, each relaxed within its symmetry and searched for lower magnetic states in small cells. Those phases were picked from lists of known and predicted crystals by earlier calculations and learned potentials' estimates, so one may have been missed. Unmeasured cells that seem to be only the host with a little of the guest weren't counted."], "on HSE06": ["Our DFT code then relaxed the perfect cell and three of the defect's structures in HSE06, on the same lattice. The perfect cell's atoms hardly moved. The valence-band top is the perfect cell's highest level, moved by HSE06's step from its k-point to the true top, and the gap of 1.1 eV is HSE06's by our DFT code.", "A carrier is widely spread in the hybrid. In so small a cell such a hole's exchange with itself and the size correction tend to make its level too deep, and it may really be shallow. The levels beside a charge of +1 aren't settled.", "A charge of +1 isn't counted, since its last carriers are probably the band's own, which only so small a cell holds near the defect.", "At each structure's end our DFT code searched for a lower electronic state, with the net spin free. The atoms were held in that search, so it can miss a state that is lower only once they have moved. For the states that count it found none more than 0.03 eV lower.", "With r²SCAN, VASP also relaxed the states that are stable or nearly so in a larger supercell, of 128 atoms whose images lie 15.7 Å apart, and corrected them likewise. That changed their energies by +0.01 eV at +1, −0.01 eV at 0 and −0.08 eV at −1. In that cell they and the perfect crystal were last relaxed with four k-points in place of one, which by itself changed their energies by up to 0.01 eV, except that a state with a trapped or a widely spread carrier kept one, and takes that change from a state without it. HSE06 wasn't run in that cell, and its energies at those charges are given the same changes. Any other charge takes the change of the nearest one that was repeated.", "As the Fermi level rises through the gap, the defect's charge seems to go from +1 to 0, then −1. (+1/0) isn't settled, and came out 0.01 eV above the valence-band top and 1.08 eV below the conduction-band bottom. (0/−1) lies 0.19 eV above the valence-band top and 0.90 eV below the conduction-band bottom.", "Counting from the valence-band top, the study from r²SCAN's energies, in the same gap, has (0/−1) at 0.14 eV.", "At a charge of −1, it has 4 Si at 2.49 Å, where Ge had 4 Si at 2.40 Å. At a charge of 0, with one unpaired electron and 51% of the atoms' spin on three Si, one In and two Ge, it has 4 Si at 2.49 to 2.55 Å, where Ge had 4 Si at 2.40 Å. At a charge of +1, it has 4 Si at 2.48 to 2.59 Å, where Ge had 4 Si at 2.40 Å.", "The defect's own relaxation in HSE06 gained 0.01 eV at +1, 0.00 eV at 0 and 0.00 eV at −1. At a charge of +1 and 0 a carrier has a wide orbital, which in so small a cell gains up to 0.11 eV too much by exchange with itself, so it may be bound that much less.", "The following capture's numbers are only for information, and aren't settled, since a carrier has a wide orbital, which so small a cell confines. At a charge of 0 the defect can capture an electron from the conduction-band bottom, which frees 0.90 eV. The atoms then move, by 0.9 amu^½ Å in mass-weighted distance, and give 0.11 eV to phonons, so the emission peaks at 0.80 eV. By the forces that set off that motion, the phonons' mean energy is 43 meV, and so the Huang–Rhys factor is 2.5. That makes the band 0.16 eV wide at half its height in the cold, and 0.19 eV at 300 K. The two states' parabolas cross 1.5 eV up, which is the classical barrier to capture without light. Any error in HSE06's gap passes into these energies."], "on DD-RSH-CAM": ["Our DFT code then relaxed the perfect cell and three of the defect's structures in DD-RSH-CAM, on the same lattice. The perfect cell's atoms hardly moved. The valence-band top is the perfect cell's highest level, moved by DD-RSH-CAM's step from its k-point to the true top, and the gap of 1.0 eV is DD-RSH-CAM's by our DFT code. DD-RSH-CAM's share of exact exchange falls from 100% at short range to 8% at long range, which is the inverse of the crystal's electronic permittivity, and is half way between at 0.4 Å.", "A carrier is widely spread in the hybrid. In so small a cell such a hole's exchange with itself and the size correction tend to make its level too deep, and it may really be shallow. The levels beside a charge of +1 aren't settled.", "A charge of +1 isn't counted, since its last carriers are probably the band's own, which only so small a cell holds near the defect.", "At each structure's end our DFT code searched for a lower electronic state, with the net spin free. The atoms were held in that search, so it can miss a state that is lower only once they have moved. For the states that count it found none more than 0.03 eV lower.", "With r²SCAN, VASP also relaxed the states that are stable or nearly so in a larger supercell, of 128 atoms whose images lie 15.7 Å apart, and corrected them likewise. That changed their energies by +0.01 eV at +1, −0.01 eV at 0 and −0.08 eV at −1. In that cell they and the perfect crystal were last relaxed with four k-points in place of one, which by itself changed their energies by up to 0.01 eV, except that a state with a trapped or a widely spread carrier kept one, and takes that change from a state without it. DD-RSH-CAM wasn't run in that cell, and its energies at those charges are given the same changes. Any other charge takes the change of the nearest one that was repeated.", "As the Fermi level rises through the gap, the defect's charge seems to go from +1 to 0, then −1. (+1/0) isn't settled, and came out 0.07 eV above the valence-band top and 0.94 eV below the conduction-band bottom. (0/−1) lies 0.24 eV above the valence-band top and 0.77 eV below the conduction-band bottom.", "Counting from the valence-band top, the study from r²SCAN's energies, in HSE06's gap of 1.1 eV, has (0/−1) at 0.14 eV. That puts (0/−1) 0.95 eV below HSE06's conduction-band bottom.", "At a charge of −1, it has 4 Si at 2.50 Å, where Ge had 4 Si at 2.40 Å. At a charge of 0, with one unpaired electron and 46% of the atoms' spin on three Si, one In and two Ge, it has 4 Si at 2.50 to 2.54 Å, where Ge had 4 Si at 2.40 Å. At a charge of +1, it has 4 Si at 2.49 to 2.58 Å, where Ge had 4 Si at 2.40 Å.", "The defect's own relaxation in DD-RSH-CAM gained 0.00 eV at +1, 0.00 eV at 0 and 0.00 eV at −1. At a charge of +1 and 0 a carrier has a wide orbital, which in so small a cell gains up to 0.14 eV too much by exchange with itself, so it may be bound that much less.", "The following capture's numbers are only for information, and aren't settled, since a carrier has a wide orbital, which so small a cell confines. At a charge of 0 the defect can capture an electron from the conduction-band bottom, which frees 0.77 eV. The atoms then move, by 0.8 amu^½ Å in mass-weighted distance, and give 0.08 eV to phonons, so the emission peaks at 0.69 eV. They relax too little within the cell for the phonons' energy to be told from noise, but by a classical estimate the band is 0.15 eV wide at half its height at 300 K. As it came, that energy is 45 meV, for a Huang–Rhys factor of 1.9, which is only for information. The two states' parabolas cross 1.4 eV up, which is the classical barrier to capture without light. Any error in DD-RSH-CAM's gap passes into these energies."]}, "run_times": ["HSE06 single point, with a search for lower states, in our DFT code (54 atoms): 113 s on 8 vCPUs (AMD EPYC).", "HSE06 relaxation, with a search for lower states, in our DFT code, 4 runs (54 atoms): 66 to 661 s each on 8 vCPUs (AMD EPYC).", "HSE06 band edges of the host in our DFT code (2 atoms): 5 s on 16 vCPUs (AMD EPYC).", "DD-RSH-CAM single point, with a search for lower states, in our DFT code (54 atoms): 104 s on 8 vCPUs (AMD EPYC).", "DD-RSH-CAM relaxation, with a search for lower states, in our DFT code, 4 runs (54 atoms): 64 to 562 s each on 8 vCPUs (AMD EPYC).", "DD-RSH-CAM band edges of the host in our DFT code (2 atoms): 7 s on 16 vCPUs (AMD EPYC).", "HSE06 single point, with a search for lower states, in our DFT code (54 atoms): 9 s on one H200.", "DD-RSH-CAM single point, with a search for lower states, in our DFT code (54 atoms): 9 s on one H200.", "HSE06 single point of a reference in our DFT code, 2 runs (1 to 2 atoms): 15 to 16 s each on 8 vCPUs (AMD EPYC).", "r²SCAN single point, with a search for lower states, in our DFT code, 3 runs (54 atoms): 35 to 86 s each on 8 vCPUs (AMD EPYC, Intel Xeon).", "r²SCAN single point of a reference in our DFT code, 2 runs (1 to 2 atoms): 4 s each on 8 vCPUs (AMD EPYC)."]}